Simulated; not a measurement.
{"material": "amorphous SiO₂/largely crystalline HfO₂ with an oxide layer of 75% Y and 25% Ta", "family": "dipole layers between amorphous silica and largely crystalline hafnia", "design": {"dopant": "Y", "codopant": "Ta", "share": 25}, "added_cations_1e14_per_cm2": {"Ta": 1.81, "Y": 5.44}, "method": "Learned potentials made this structure. NEP89 quenched the two films, and PET-MAD relaxed them, and then, with every mass set to 25 u, melted the middle of the stack at 5000 K, held it at 3200 K for 4.5 ps, cooled it to 1400 K in 9 ps and then to 100 K, and relaxed it. r²SCAN at 500 eV (PAW, Γ point, dipole correction) then relaxed it for up to 12 steps, towards 0.12 eV/Å. Atoms tagged 0 stayed where the potentials put them, and those tagged 2 moved as one body. The undoped stacks' and crystalline oxides' values were calculated beforehand in the DFT code, with the same PAW files. A threshold shift is the vacuum step of a blank, which is the same stack with a layer of HfO₂, less this stack's.", "check_against_measurements": "This method missed its check: for six elements, differences between mean shifts were 0.32 V off, where 0.25 was allowed and predicting no change gives 0.44. That supports a large change's direction, and not its size. The other quantities are unchecked. Measured with Y alone, in other stacks: −0.14 V for 0.1 nm of its oxide, and −0.22 V for 0.7 nm (Zheng et al., IEEE Transactions on Electron Devices, 2022).", "limits": "There is no silicon channel, gate metal or fixed charge, and the layer was put at the interface by hand. The potentials have no explicit long-range electrostatics. PET-MAD's energies favour large dipoles more than r²SCAN's do, so it probably exaggerates differences between layers. The slab's free faces can set its gap. The melt's height is fixed by an assumed volume for each oxide, which the added thickness mostly repeats.", "note": "This is one small glass. Its step scatters from glass to glass by 0.6 to 1.2 V, depending on the layer, so only the mean of many is a prediction. A state's shares are as the DFT code divides it among the atoms, and another division would give other shares.", "zero_of_the_shifts": "The blank only adds HfO₂ to HfO₂, which should shift nothing, yet its vacuum step lies 0.26 ± 0.05 V from that of the stack with no layer, for an unknown cause. So the zero of these shifts is unsure by about that much, and those from the blank were mostly more negative than the measured ones. This layer's mean shift is negative from the blank and positive from the stack with no layer, so the calculation doesn't show which way it moves a threshold.", "threshold_shift_of_all_cells_V": {"mean": -0.205, "standard_error": 0.072, "cells": 128, "mean_from_the_stack_with_no_layer": 0.06}, "r2SCAN": {"vacuum_step_hafnia_less_silica_eV": -2.44, "slab_gap_eV": 3.519, "highest_filled_state_shares": {"O": 0.95, "Si": 0.02, "Hf": 0.0, "Ta": 0.0, "Y": 0.03}, "lowest_empty_state_shares": {"O": 0.4, "Si": 0.0, "Hf": 0.6, "Ta": 0.0, "Y": 0.0}, "threshold_shift_V": 1.15, "largest_force_left_eV_per_angstrom": 0.109, "dopants": {"Ta": {"effective_coordination_number": 4.15, "oxygen_bond_angstrom": 1.878, "share_of_its_oxygens_on_Si": 0.11, "share_of_its_oxygens_on_Hf": 0.44}, "Y": {"effective_coordination_number": 4.81, "oxygen_bond_angstrom": 2.223, "share_of_its_oxygens_on_Si": 0.5, "share_of_its_oxygens_on_Hf": 0.42}}, "Si_O_Si_bridges": 40, "oxygens_on_one_Si": 16, "O_O_bonds": 0}, "structure_from_the_learned_potentials": {"cell_angstrom": [10.5, 10.5, 30.0], "elements": "O Si O Si O O O Si Si Si Si O O O O O O O Si O O O O O O O O Si Si O O O Si Si Si Si O O O O O Si O Si Si O O Si O O O Si Si Si O O Si O O O O O O O O O O Si Si O O Si O O O Hf Hf O O O O Hf Hf O O Hf O O O Hf Hf O Hf O O O O O O Hf Hf Hf O Hf Hf O O O O O O O O O Hf Hf Hf O O O O Hf Hf O O O Hf O O Hf O Hf Hf O Hf O O O O Hf O O O O O O O O O O O Ta Y Y O O O O Y Y Ta O Y O Y O", "tags": "0001110010001000011100110010001011000011000011100001111111001111101111101221112211222212211111211122221112111111111222212222221111212121221222221111111111111111111111", "positions_angstrom": [[5.39, 8.342, 6.113], [2.246, 3.444, 6.196], [2.34, 6.485, 8.18], [3.598, 9.145, 11.104], [9.19, 5.237, 10.941], [4.611, 8.248, 15.136], [1.194, 2.421, 5.479], [0.856, 8.887, 6.695], [7.84, 4.58, 10.409], [4.861, 2.137, 6.811], [2.404, 6.354, 6.551], [0.125, 1.775, 7.804], [9.706, 9.157, 10.645], [1.341, 10.381, 6.257], [5.27, 7.155, 8.428], [6.27, 3.005, 6.823], [5.158, 4.375, 8.671], [3.443, 3.144, 10.529], [2.644, 1.746, 11.041], [6.079, 7.657, 12.965], [3.773, 2.955, 5.904], [7.704, 4.504, 8.707], [8.674, 9.131, 18.454], [7.281, 5.436, 13.698], [3.962, 6.274, 6.183], [1.108, 8.76, 8.292], [2.489, 8.219, 10.365], [6.443, 4.4, 7.676], [5.823, 9.786, 6.726], [7.312, 9.922, 6.137], [7.686, 0.432, 10.561], [1.628, 7.661, 5.956], [7.174, 6.511, 12.51], [7.042, 1.727, 11.278], [0.986, 2.712, 8.784], [5.941, 8.342, 9.284], [6.418, 5.698, 6.684], [5.719, 9.681, 8.355], [3.416, 0.281, 10.926], [0.369, 8.131, 13.028], [4.353, 1.982, 8.362], [0.433, 1.247, 6.3], [5.031, 0.62, 6.253], [8.786, 10.09, 6.69], [9.564, 8.647, 12.231], [5.039, 8.645, 10.575], [3.843, 6.382, 13.226], [1.553, 7.498, 9.194], [9.752, 8.802, 6.427], [9.444, 0.815, 5.838], [1.853, 4.984, 5.861], [8.979, 5.42, 17.046], [0.231, 5.112, 10.537], [4.569, 7.754, 13.542], [2.546, 2.021, 12.62], [3.358, 5.783, 18.672], [8.18, 8.883, 16.851], [5.737, 2.243, 10.464], [0.121, 3.906, 9.431], [8.699, 10.322, 8.305], [7.505, 8.362, 9.633], [6.763, 5.621, 11.126], [3.785, 9.028, 12.752], [0.454, 6.584, 9.866], [1.429, 1.71, 9.991], [2.088, 3.343, 7.795], [1.262, 4.81, 11.694], [8.444, 9.719, 9.795], [4.705, 3.031, 9.519], [7.936, 3.08, 11.095], [6.609, 1.311, 12.807], [5.295, 6.881, 6.826], [8.601, 2.291, 18.453], [7.782, 0.517, 24.517], [7.454, 9.267, 22.704], [4.628, 5.806, 20.376], [2.01, 7.476, 18.983], [0.948, 9.29, 18.92], [10.223, 0.522, 24.466], [4.926, 9.273, 22.508], [8.772, 3.989, 20.424], [2.107, 3.926, 19.108], [1.092, 4.017, 22.993], [2.531, 4.016, 24.519], [4.972, 7.522, 24.466], [8.928, 5.767, 24.093], [0.799, 7.517, 20.818], [7.782, 4.017, 24.521], [2.205, 2.267, 22.705], [9.963, 2.239, 20.383], [7.262, 7.48, 19.146], [3.543, 9.639, 18.321], [7.212, 4.03, 19.125], [3.312, 2.199, 18.904], [2.532, 0.516, 24.519], [0.809, 2.183, 18.9], [2.046, 7.352, 16.923], [8.753, 5.879, 18.633], [7.454, 2.268, 22.705], [3.677, 5.766, 24.094], [3.678, 9.265, 24.092], [6.342, 4.018, 22.994], [3.502, 7.632, 20.382], [9.991, 5.773, 20.411], [9.993, 9.259, 20.354], [2.204, 9.267, 22.704], [7.187, 7.62, 17.075], [8.782, 7.546, 20.528], [8.862, 0.491, 20.429], [2.285, 3.977, 17.117], [0.84, 0.511, 20.858], [6.042, 4.026, 20.858], [4.601, 0.495, 15.636], [3.542, 4.066, 20.588], [4.691, 2.28, 20.406], [1.091, 0.517, 22.993], [8.928, 2.268, 24.094], [10.223, 4.022, 24.463], [10.177, 2.274, 22.509], [7.633, 2.464, 15.393], [7.783, 7.517, 24.518], [1.092, 7.517, 22.991], [8.927, 9.267, 24.093], [2.532, 7.516, 24.517], [10.176, 9.276, 22.507], [10.176, 5.776, 22.507], [4.689, 9.308, 20.384], [0.869, 5.76, 18.973], [6.046, 2.408, 18.869], [2.149, 0.541, 19.203], [2.204, 5.766, 22.704], [4.972, 9.462, 16.655], [6.342, 7.517, 22.993], [6.014, 0.522, 20.806], [6.341, 0.516, 22.992], [6.017, 7.552, 20.852], [7.455, 5.766, 22.707], [10.223, 7.522, 24.463], [3.492, 0.44, 20.685], [3.677, 2.266, 24.094], [4.927, 2.273, 22.51], [4.972, 4.021, 24.465], [4.973, 0.519, 24.465], [4.926, 5.776, 22.509], [0.779, 3.985, 20.837], [4.651, 5.419, 16.077], [4.555, 3.317, 13.996], [1.867, 5.595, 14.889], [7.598, 4.478, 16.993], [10.075, 4.195, 16.835], [7.068, 10.142, 16.587], [9.044, 2.626, 16.609], [7.26, 0.517, 18.963], [4.462, 1.266, 13.581], [5.983, 9.153, 18.823], [9.933, 1.266, 15.861], [9.254, 9.077, 15.7], [9.398, 6.504, 16.016], [0.478, 7.501, 15.033], [6.194, 4.281, 15.022], [2.892, 5.596, 16.474], [9.005, 9.973, 12.948], [2.828, 4.523, 13.08], [6.127, 5.769, 19.004], [8.218, 0.382, 14.542], [8.484, 7.426, 12.293]]}, "structure_after_r2SCAN": {"cell_angstrom": [10.5, 10.5, 30.0], "elements": "O Si O Si O O O Si Si Si Si O O O O O O O Si O O O O O O O O Si Si O O O Si Si Si Si O O O O O Si O Si Si O O Si O O O Si Si Si O O Si O O O O O O O O O O Si Si O O Si O O O Hf Hf O O O O Hf Hf O O Hf O O O Hf Hf O Hf O O O O O O Hf Hf Hf O Hf Hf O O O O O O O O O Hf Hf Hf O O O O Hf Hf O O O Hf O O Hf O Hf Hf O Hf O O O O Hf O O O O O O O O O O O Ta Y Y O O O O Y Y Ta O Y O Y O", "tags": "0001110010001000011100110010001011000011000011100001111111001111101111101221112211222212211111211122221112111111111222212222221111212121221222221111111111111111111111", "positions_angstrom": [[5.39, 8.342, 6.113], [2.246, 3.444, 6.196], [2.34, 6.485, 8.18], [3.589, 9.108, 11.083], [9.188, 5.226, 10.965], [4.4, 7.94, 15.012], [1.194, 2.421, 5.479], [0.856, 8.887, 6.695], [7.821, 4.625, 10.402], [4.861, 2.137, 6.811], [2.404, 6.354, 6.551], [0.125, 1.775, 7.804], [9.758, 9.157, 10.52], [1.341, 10.381, 6.257], [5.27, 7.155, 8.428], [6.27, 3.005, 6.823], [5.158, 4.375, 8.671], [3.43, 3.124, 10.54], [2.608, 1.718, 11.022], [6.138, 7.735, 12.966], [3.773, 2.955, 5.904], [7.704, 4.504, 8.707], [8.378, 8.973, 18.117], [7.383, 5.488, 13.585], [3.962, 6.274, 6.183], [1.108, 8.76, 8.292], [2.484, 8.207, 10.347], [6.443, 4.4, 7.676], [5.823, 9.786, 6.726], [7.312, 9.922, 6.137], [7.73, 0.462, 10.529], [1.628, 7.661, 5.956], [7.254, 6.616, 12.455], [7.01, 1.716, 11.232], [0.986, 2.712, 8.784], [5.941, 8.342, 9.284], [6.418, 5.698, 6.684], [5.719, 9.681, 8.355], [3.426, 0.263, 11.0], [0.523, 8.151, 12.822], [4.353, 1.982, 8.362], [0.433, 1.247, 6.3], [5.031, 0.62, 6.253], [8.786, 10.09, 6.69], [9.707, 8.733, 12.112], [5.04, 8.652, 10.571], [4.075, 6.168, 12.955], [1.553, 7.498, 9.194], [9.752, 8.802, 6.427], [9.444, 0.815, 5.838], [1.853, 4.984, 5.861], [8.806, 5.301, 16.768], [0.214, 5.129, 10.503], [4.576, 7.601, 13.4], [2.425, 1.989, 12.584], [3.13, 5.752, 18.276], [7.902, 8.738, 16.503], [5.696, 2.192, 10.431], [0.121, 3.906, 9.431], [8.699, 10.322, 8.305], [7.497, 8.372, 9.658], [6.806, 5.767, 11.057], [3.744, 8.886, 12.707], [0.42, 6.596, 9.832], [1.432, 1.673, 9.954], [2.088, 3.343, 7.795], [1.262, 4.83, 11.637], [8.447, 9.723, 9.766], [4.691, 3.03, 9.508], [7.821, 3.135, 11.13], [6.552, 1.179, 12.715], [5.295, 6.881, 6.826], [8.289, 2.157, 18.146], [7.408, 0.39, 24.133], [7.08, 9.14, 22.32], [4.322, 5.675, 19.993], [1.74, 7.398, 18.627], [0.612, 9.166, 18.549], [9.849, 0.395, 24.082], [4.551, 9.146, 22.124], [8.436, 3.87, 20.064], [1.769, 3.778, 18.669], [0.717, 3.89, 22.609], [2.157, 3.889, 24.135], [4.598, 7.395, 24.082], [8.554, 5.64, 23.709], [0.461, 7.404, 20.442], [7.408, 3.89, 24.137], [1.83, 2.14, 22.321], [9.62, 2.115, 20.001], [6.964, 7.339, 18.801], [3.211, 9.393, 18.076], [6.902, 3.884, 18.754], [2.977, 2.035, 18.508], [2.158, 0.389, 24.135], [0.464, 2.071, 18.491], [1.853, 7.283, 16.583], [8.491, 5.797, 18.321], [7.08, 2.141, 22.322], [3.302, 5.639, 23.71], [3.303, 9.138, 23.708], [5.967, 3.892, 22.61], [3.17, 7.483, 20.094], [9.71, 5.654, 20.035], [9.642, 9.122, 19.969], [1.83, 9.14, 22.32], [6.874, 7.503, 16.726], [8.445, 7.428, 20.211], [8.521, 0.356, 20.061], [2.135, 3.901, 16.722], [0.496, 0.407, 20.47], [5.691, 3.889, 20.48], [4.31, 0.264, 15.445], [3.197, 3.946, 20.138], [4.346, 2.146, 20.008], [0.716, 0.39, 22.609], [8.554, 2.141, 23.71], [9.849, 3.895, 24.079], [9.803, 2.147, 22.125], [7.629, 2.374, 15.083], [7.408, 7.39, 24.134], [0.718, 7.39, 22.607], [8.553, 9.14, 23.709], [2.158, 7.389, 24.133], [9.802, 9.149, 22.123], [9.801, 5.649, 22.123], [4.336, 9.173, 20.018], [0.629, 5.647, 18.621], [5.719, 2.279, 18.491], [1.806, 0.398, 18.836], [1.83, 5.639, 22.32], [4.736, 9.235, 16.431], [5.967, 7.39, 22.609], [5.661, 0.395, 20.42], [5.967, 0.39, 22.608], [5.685, 7.419, 20.475], [7.08, 5.639, 22.323], [9.849, 7.395, 24.08], [3.135, 0.314, 20.322], [3.303, 2.139, 23.711], [4.552, 2.146, 22.126], [4.598, 3.894, 24.082], [4.598, 0.392, 24.081], [4.551, 5.649, 22.125], [0.439, 3.848, 20.449], [4.565, 5.207, 15.805], [4.581, 3.147, 13.739], [1.841, 5.579, 14.568], [7.44, 4.353, 16.684], [9.933, 4.093, 16.652], [6.818, 10.02, 16.281], [8.965, 2.482, 16.368], [6.942, 0.39, 18.58], [4.343, 1.104, 13.433], [5.674, 9.015, 18.477], [9.836, 1.066, 15.733], [8.988, 8.929, 15.368], [9.266, 6.418, 15.803], [0.364, 7.365, 14.764], [6.167, 4.21, 14.682], [2.825, 5.532, 16.181], [9.309, 10.136, 12.792], [2.875, 4.399, 12.886], [5.848, 5.63, 18.642], [8.115, 0.272, 14.268], [8.556, 7.572, 12.309]]}, "run_times": ["melt and quench of 2 cells with the learned potential PET-MAD, 64 runs (166 atoms): 3,038 to 5,411 s each on 4 vCPUs (AMD EPYC).", "r²SCAN relaxation, 128 runs (166 atoms): 117 to 782 s each on 16 vCPUs (AMD EPYC, Intel Xeon).", "HSE06 single point, 4 runs (166 atoms): 373 to 841 s each on 16 vCPUs (AMD EPYC, Intel Xeon)."]}